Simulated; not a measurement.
{"material": "amorphous SiO₂/largely crystalline HfO₂ with an oxide layer of Po", "family": "dipole layers between amorphous silica and largely crystalline hafnia", "design": {"dopant": "Po", "codopant": null, "share": 50}, "added_cations_1e14_per_cm2": {"Po": 7.26}, "method": "Learned potentials made this structure. NEP89 quenched the two films, and PET-MAD relaxed them, and then, with every mass set to 25 u, melted the middle of the stack at 5000 K, held it at 3200 K for 4.5 ps, cooled it to 1400 K in 9 ps and then to 100 K, and relaxed it. r²SCAN at 500 eV (PAW, Γ point, dipole correction) then relaxed it for up to 12 steps, towards 0.12 eV/Å. Atoms tagged 0 stayed where the potentials put them, and those tagged 2 moved as one body. The undoped stacks' and crystalline oxides' values were calculated beforehand in the DFT code, with the same PAW files. A threshold shift is the vacuum step of a blank, which is the same stack with a layer of HfO₂, less this stack's.", "check_against_measurements": "This method missed its check: for six elements, differences between mean shifts were 0.32 V off, where 0.25 was allowed and predicting no change gives 0.44. That supports a large change's direction, and not its size. The other quantities are unchecked. No measured shift was compared for Po.", "limits": "There is no silicon channel, gate metal or fixed charge, and the layer was put at the interface by hand. The potentials have no explicit long-range electrostatics. PET-MAD's energies favour large dipoles more than r²SCAN's do, so it probably exaggerates differences between layers. The slab's free faces can set its gap. The melt's height is fixed by an assumed volume for each oxide, which the added thickness mostly repeats.", "note": "This is one small glass. Its step scatters from glass to glass by 0.6 to 1.2 V, depending on the layer, so only the mean of many is a prediction. A state's shares are as the DFT code divides it among the atoms, and another division would give other shares.", "zero_of_the_shifts": "The blank only adds HfO₂ to HfO₂, which should shift nothing, yet its vacuum step lies 0.26 ± 0.05 V from that of the stack with no layer, for an unknown cause. So the zero of these shifts is unsure by about that much, and those from the blank were mostly more negative than the measured ones.", "threshold_shift_of_all_cells_V": {"mean": -0.785, "standard_error": 0.059, "cells": 126, "mean_from_the_stack_with_no_layer": -0.517}, "r2SCAN": {"vacuum_step_hafnia_less_silica_eV": -1.794, "slab_gap_eV": 2.952, "highest_filled_state_shares": {"Si": 0.01, "O": 0.87, "Hf": 0.02, "Po": 0.1}, "lowest_empty_state_shares": {"Si": 0.03, "O": 0.44, "Hf": 0.0, "Po": 0.52}, "threshold_shift_V": 0.015, "largest_force_left_eV_per_angstrom": 0.066, "dopants": {"Po": {"effective_coordination_number": 4.01, "oxygen_bond_angstrom": 2.117, "share_of_its_oxygens_on_Si": 0.26, "share_of_its_oxygens_on_Hf": 0.59}}, "Si_O_Si_bridges": 43, "oxygens_on_one_Si": 11, "O_O_bonds": 0}, "structure_from_the_learned_potentials": {"cell_angstrom": [10.5, 10.5, 30.0], "elements": "Si O O Si O O O O O O O O O O Si O O O O Si O Si O Si O O O Si O O Si O Si Si O O O O O Si O O Si Si Si Si Si O O O O O O Si Si O O O Si Si Si Si O O O O O O Si Si O O O O O Hf O O Hf Hf O O O Hf Hf O Hf O Hf O O Hf O O O O O O O O O O Hf Hf O Hf O Hf Hf Hf O O Hf O O O O O O O O Hf O O O O O O Hf O O Hf O Hf Hf O Hf O Hf Hf Hf O O O O O Po Po O O O Po Po O O O O O Po O O Po O Po O O O Po", "tags": "011000001100101101111111010100100110011011101011111001101100001100000110122221121212221222111222221221211121111121112211121121211222111122212122111111111111111111111111", "positions_angstrom": [[5.218, 5.362, 8.154], [3.293, 3.576, 9.95], [6.887, 0.64, 10.725], [4.324, 3.213, 6.266], [1.137, 1.319, 6.081], [6.629, 0.207, 6.284], [0.399, 10.289, 8.235], [4.559, 6.758, 7.595], [0.928, 4.912, 9.46], [1.081, 2.572, 10.608], [2.836, 3.386, 5.624], [2.194, 7.564, 6.811], [0.894, 8.57, 10.226], [7.838, 1.337, 8.401], [1.76, 3.488, 9.481], [6.116, 6.682, 12.055], [4.456, 1.588, 6.394], [0.932, 0.26, 11.751], [5.302, 4.27, 14.169], [8.782, 2.1, 13.834], [5.708, 3.061, 11.104], [4.56, 9.68, 9.613], [3.865, 10.435, 10.846], [6.271, 1.681, 11.84], [0.028, 6.51, 5.663], [0.105, 1.584, 19.733], [10.154, 7.907, 7.816], [1.162, 9.167, 11.737], [5.563, 3.87, 5.389], [4.366, 4.037, 7.688], [0.11, 1.607, 11.438], [4.326, 9.26, 6.443], [7.028, 4.199, 6.091], [9.818, 5.141, 9.281], [9.001, 6.404, 10.018], [3.38, 8.829, 8.807], [7.637, 2.713, 6.299], [5.725, 8.675, 10.249], [5.055, 1.043, 12.661], [1.472, 2.885, 6.36], [5.353, 5.237, 9.758], [7.791, 8.601, 12.154], [6.213, 8.306, 11.779], [0.607, 7.782, 6.493], [4.547, 4.159, 10.75], [0.201, 0.11, 6.614], [9.022, 7.863, 12.942], [8.626, 4.475, 18.818], [8.885, 0.87, 14.893], [8.908, 8.034, 14.542], [0.626, 6.767, 15.431], [1.792, 2.91, 7.952], [9.182, 0.542, 6.303], [9.647, 7.332, 15.792], [8.213, 0.498, 9.761], [9.522, 5.233, 7.712], [8.861, 9.494, 9.528], [10.113, 2.167, 12.874], [10.381, 8.952, 9.048], [7.81, 1.194, 6.799], [5.103, 0.162, 6.836], [3.623, 8.076, 7.382], [9.044, 3.964, 10.115], [9.348, 1.297, 10.533], [5.194, 0.178, 8.443], [0.514, 9.245, 5.779], [6.644, 5.122, 7.386], [0.252, 3.848, 5.887], [9.777, 5.136, 6.125], [3.973, 10.164, 12.524], [3.32, 0.29, 13.99], [8.309, 4.967, 5.404], [0.36, 0.209, 17.205], [5.403, 8.501, 22.786], [5.404, 5.782, 22.602], [1.906, 7.036, 24.183], [1.905, 5.783, 22.602], [2.488, 1.922, 19.065], [8.704, 5.696, 20.388], [5.401, 1.781, 24.175], [5.034, 9.785, 18.738], [3.651, 0.488, 24.54], [3.706, 10.318, 20.99], [7.152, 9.619, 23.072], [0.153, 4.374, 23.089], [1.9, 3.256, 22.793], [8.918, 4.072, 16.502], [7.149, 2.928, 24.609], [8.9, 1.781, 24.177], [8.902, 3.259, 22.796], [10.134, 7.122, 19.83], [3.688, 3.582, 19.007], [7.169, 9.878, 20.992], [7.152, 8.183, 24.605], [1.896, 0.533, 22.588], [8.907, 5.787, 22.608], [8.899, 0.534, 22.589], [1.905, 8.503, 22.785], [1.657, 7.339, 18.209], [0.15, 2.928, 24.611], [5.401, 0.53, 22.587], [5.119, 2.249, 19.529], [3.652, 4.371, 23.082], [1.831, 0.539, 20.454], [2.122, 1.592, 16.094], [5.449, 6.02, 20.532], [3.654, 8.185, 24.604], [0.126, 8.778, 18.734], [5.565, 0.427, 20.376], [6.949, 3.263, 18.955], [1.963, 9.606, 19.101], [4.04, 7.319, 20.014], [5.404, 7.035, 24.184], [0.541, 3.98, 16.654], [3.134, 9.317, 16.505], [3.66, 4.588, 20.869], [7.149, 0.486, 24.544], [3.656, 5.74, 24.556], [7.112, 9.56, 16.309], [4.28, 6.838, 17.196], [5.526, 2.007, 15.583], [3.654, 9.619, 23.068], [7.07, 4.464, 20.953], [6.132, 6.59, 15.063], [7.154, 5.74, 24.562], [8.92, 9.945, 18.821], [8.904, 8.506, 22.794], [0.166, 9.787, 20.93], [8.931, 0.537, 20.471], [5.403, 3.255, 22.79], [0.161, 5.74, 24.565], [1.899, 1.781, 24.176], [9.72, 8.512, 16.902], [3.503, 8.35, 18.36], [8.73, 0.233, 16.825], [2.609, 8.971, 12.421], [0.154, 9.621, 23.07], [0.148, 0.486, 24.545], [8.906, 7.038, 24.19], [0.816, 2.117, 17.757], [7.152, 4.373, 23.087], [7.496, 1.854, 20.273], [3.65, 2.929, 24.605], [0.158, 8.184, 24.604], [5.438, 4.787, 18.895], [8.771, 6.098, 16.373], [7.884, 5.246, 11.351], [1.987, 5.55, 16.516], [7.487, 2.108, 12.83], [10.47, 8.478, 12.595], [9.016, 6.229, 12.722], [4.522, 6.063, 13.627], [6.33, 6.276, 16.99], [9.276, 2.228, 17.373], [3.563, 3.71, 16.912], [0.111, 4.751, 20.974], [5.152, 9.0, 12.792], [8.751, 3.485, 14.668], [1.806, 10.23, 15.319], [2.803, 5.062, 14.652], [1.882, 4.61, 18.821], [3.876, 2.918, 14.91], [7.143, 6.911, 20.055], [5.517, 0.215, 16.711], [3.902, 4.937, 11.986], [6.97, 1.271, 17.714], [6.895, 4.173, 16.92], [1.602, 6.027, 20.277]]}, "structure_after_r2SCAN": {"cell_angstrom": [10.5, 10.5, 30.0], "elements": "Si O O Si O O O O O O O O O O Si O O O O Si O Si O Si O O O Si O O Si O Si Si O O O O O Si O O Si Si Si Si Si O O O O O O Si Si O O O Si Si Si Si O O O O O O Si Si O O O O O Hf O O Hf Hf O O O Hf Hf O Hf O Hf O O Hf O O O O O O O O O O Hf Hf O Hf O Hf Hf Hf O O Hf O O O O O O O O Hf O O O O O O Hf O O Hf O Hf Hf O Hf O Hf Hf Hf O O O O O Po Po O O O Po Po O O O O O Po O O Po O Po O O O Po", "tags": "011000001100101101111111010100100110011011101011111001101100001100000110122221121212221222111222221221211121111121112211121121211222111122212122111111111111111111111111", "positions_angstrom": [[5.218, 5.362, 8.154], [3.296, 3.636, 9.936], [6.915, 0.661, 10.711], [4.324, 3.213, 6.266], [1.137, 1.319, 6.081], [6.629, 0.207, 6.284], [0.399, 10.289, 8.235], [4.559, 6.758, 7.595], [0.935, 4.964, 9.438], [1.108, 2.618, 10.574], [2.836, 3.386, 5.624], [2.194, 7.564, 6.811], [0.894, 8.582, 10.23], [7.838, 1.337, 8.401], [1.772, 3.541, 9.45], [6.156, 6.756, 11.98], [4.456, 1.588, 6.394], [0.968, 0.321, 11.738], [5.292, 4.537, 14.218], [8.806, 2.25, 13.732], [5.723, 3.106, 11.072], [4.538, 9.704, 9.593], [3.84, 10.477, 10.816], [6.297, 1.727, 11.787], [0.028, 6.51, 5.663], [0.02, 1.808, 19.565], [10.154, 7.907, 7.816], [1.174, 9.221, 11.718], [5.563, 3.87, 5.389], [4.366, 4.037, 7.688], [0.139, 1.659, 11.395], [4.326, 9.26, 6.443], [7.028, 4.199, 6.091], [9.815, 5.166, 9.28], [8.975, 6.449, 9.976], [3.38, 8.829, 8.807], [7.637, 2.713, 6.299], [5.715, 8.718, 10.211], [5.1, 1.07, 12.608], [1.472, 2.885, 6.36], [5.37, 5.272, 9.757], [7.794, 8.698, 12.062], [6.221, 8.38, 11.726], [0.607, 7.782, 6.493], [4.556, 4.197, 10.732], [0.201, 0.11, 6.614], [9.006, 7.978, 12.884], [8.555, 4.683, 18.671], [8.905, 1.031, 14.79], [8.799, 8.22, 14.46], [0.556, 7.031, 15.343], [1.792, 2.91, 7.952], [9.182, 0.542, 6.303], [9.566, 7.557, 15.707], [8.236, 0.509, 9.748], [9.522, 5.233, 7.712], [8.868, 9.5, 9.526], [10.156, 2.29, 12.807], [10.381, 8.952, 9.048], [7.81, 1.194, 6.799], [5.103, 0.162, 6.836], [3.623, 8.076, 7.382], [9.071, 4.013, 10.176], [9.379, 1.315, 10.504], [5.194, 0.178, 8.443], [0.514, 9.245, 5.779], [6.644, 5.122, 7.386], [0.252, 3.848, 5.887], [9.777, 5.136, 6.125], [3.977, 10.232, 12.486], [3.269, 0.415, 13.884], [8.309, 4.967, 5.404], [0.291, 0.408, 17.063], [5.317, 8.76, 22.626], [5.318, 6.041, 22.441], [1.82, 7.295, 24.023], [1.819, 6.042, 22.441], [2.396, 2.153, 18.895], [8.645, 5.929, 20.22], [5.315, 2.04, 24.014], [4.946, 9.988, 18.587], [3.565, 0.747, 24.379], [3.621, 10.554, 20.834], [7.066, 9.878, 22.911], [0.067, 4.632, 22.929], [1.814, 3.515, 22.632], [8.86, 4.278, 16.353], [7.063, 3.187, 24.449], [8.814, 2.04, 24.017], [8.816, 3.518, 22.636], [10.044, 7.358, 19.696], [3.608, 3.799, 18.828], [7.085, 10.116, 20.826], [7.066, 8.442, 24.445], [1.81, 0.791, 22.428], [8.82, 6.046, 22.447], [8.813, 0.793, 22.428], [1.818, 8.762, 22.625], [1.577, 7.55, 18.062], [0.064, 3.186, 24.45], [5.315, 0.789, 22.427], [5.029, 2.455, 19.338], [3.566, 4.63, 22.921], [1.754, 0.774, 20.297], [2.044, 1.805, 15.917], [5.382, 6.241, 20.365], [3.568, 8.443, 24.444], [0.047, 8.998, 18.628], [5.481, 0.647, 20.219], [6.865, 3.49, 18.811], [1.893, 9.822, 18.971], [3.904, 7.499, 19.872], [5.317, 7.294, 24.024], [0.466, 4.206, 16.521], [3.022, 9.516, 16.36], [3.536, 4.836, 20.711], [7.063, 0.745, 24.384], [3.57, 5.998, 24.396], [6.984, 9.818, 16.145], [4.231, 7.048, 17.074], [5.46, 2.182, 15.395], [3.567, 9.878, 22.907], [6.978, 4.719, 20.794], [6.039, 6.896, 14.93], [7.068, 5.998, 24.401], [8.836, 10.178, 18.688], [8.818, 8.764, 22.633], [0.083, 10.031, 20.769], [8.845, 0.787, 20.321], [5.317, 3.514, 22.63], [0.075, 5.999, 24.404], [1.813, 2.04, 24.016], [9.612, 8.742, 16.802], [3.419, 8.566, 18.215], [8.63, 0.43, 16.711], [2.615, 8.997, 12.405], [0.068, 9.88, 22.909], [0.062, 0.745, 24.384], [8.82, 7.297, 24.03], [0.726, 2.317, 17.59], [7.066, 4.632, 22.926], [7.402, 2.096, 20.142], [3.564, 3.188, 24.445], [0.071, 8.443, 24.443], [5.346, 5.006, 18.739], [8.709, 6.31, 16.286], [7.907, 5.331, 11.355], [1.896, 5.808, 16.401], [7.515, 2.225, 12.739], [10.464, 8.591, 12.594], [9.038, 6.347, 12.679], [4.472, 6.256, 13.525], [6.264, 6.49, 16.828], [9.188, 2.436, 17.219], [3.533, 3.916, 16.763], [0.043, 4.98, 20.811], [5.145, 9.042, 12.751], [8.743, 3.667, 14.515], [1.725, 10.446, 15.185], [2.756, 5.371, 14.55], [1.842, 4.864, 18.656], [3.845, 3.178, 14.793], [7.052, 7.125, 19.817], [5.418, 0.466, 16.589], [3.931, 4.951, 11.991], [6.883, 1.506, 17.588], [6.824, 4.402, 16.77], [1.58, 6.223, 20.161]]}, "run_times": ["melt and quench of 2 cells with the learned potential PET-MAD, 64 runs (168 atoms): 2,073 to 5,626 s each on 4 vCPUs (AMD EPYC, Intel Xeon).", "r²SCAN relaxation, 128 runs (168 atoms): 518 to 2,267 s each on 16 vCPUs (AMD EPYC, Intel Xeon).", "HSE06 single point, 4 runs (168 atoms): 678 to 897 s each on 16 vCPUs (AMD EPYC)."]}